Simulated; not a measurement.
{"fragment": "Al(C2H5)3Cl", "formula": "AlC6H15Cl", "face": "Al₃Sc(111)", "about": "Part of a network of reactions for the thermal atomic layer deposition of Al3Sc on itself. The slab was cut from the crystal at rev-vdW-DF2's lattice (a = 4.094 Å), and is 7.3 Å thick, with its lowest 50% of atoms held and Al and Sc outermost. In rev-vdW-DF2 it had the lowest surface energy of 9 endings of 5 low-index faces that aren't polar, each in its smallest cell, at chemical potentials midway between those of the film's equilibria with its two neighbouring solids. In rev-vdW-DF2's tests of this slab with Cl, CO and an adatom, a finer k-mesh than the energies' moved an energy of adsorption by up to 0.03 eV (2.3%), a wider cell (where the site was the same) by 0.04 eV (2.8%), and more held layers by 0.11 eV (7.6%), where the percentages are of those energies' mean size.", "method": "Plane-wave PAW DFT. rev-vdW-DF2 made the structures and vibrations, from starts that learned potentials proposed, and r²SCAN+rVV10, optB88-vdW and RPBE are single points on those structures. optB88-vdW is close kin to rev-vdW-DF2, so their agreement shows little, and RPBE has no dispersion, so it binds large fragments too weakly. A star marks what is adsorbed. Each fragment is alone in its cell on a clean face, where a film that grows is crowded and rough. Energies are electronic, with no zero-point energy unless they say so. The slab is Al48Sc16, with its lowest 32 atoms held, in a cell of 1.16 nm² by 27.5 Å, with a dipole correction. Its k-mesh is 2×2 shifted for structures and 3×3 shifted for energies, which are extrapolated from a Gaussian smearing of 0.2 eV. Each energy had a search for lower electronic states. rev-vdW-DF2's also tested for a magnet, and the other methods have spin only where it found one. Free molecules and solids were relaxed in rev-vdW-DF2 too, in cells and meshes of their own, and each method has one cutoff for them and the slab. Atoms count as bonded within 1.22 times the sum of their covalent radii plus 0.1 Å, and hollows of different stacking aren't told apart. Wavenumbers are with the slab held still, so by the reduced mass the stretch of a bond to one of its atoms is too low, by up to about half where that atom is much the lighter.", "search": "The learned potential PET-MAD relaxed 112 starts, which were made by docking it at random sites. It then tried 96 changes to the lowest. Another learned potential relaxed 144 more starts. DFT relaxed 5 of the proposed structures.", "known_errors": ["Against 9 binding energies of H, O and small molecules on Ru, Rh and Ir, derived from measurements, the mean absolute error was 0.33 eV (29% of the mean size) in rev-vdW-DF2, 0.49 (43%) in r²SCAN+rVV10, 0.33 (29%) in optB88-vdW and 0.29 (25%) in RPBE. In rev-vdW-DF2, all of them were too strong. RPBE's error is mostly that of NH₃ and two alkanes, which it binds too weakly or not at all. In rev-vdW-DF2, 7 differences between them of over 0.2 eV (0.61 on average) were 25% off, and 100% had the right sign. So rev-vdW-DF2 missed our pass mark (0.2 eV and 25%, with differences under 50% off and 85% right in sign). Trends between faces are barely tested. No measured case had a halogen, a precursor or a large ligand, or was on Mo or a compound.", "In all 26 whole reactions that were checked against tabulated enthalpies (of metal halides, carbonyls and RuO₄), all four methods put the way from the gaseous precursor to the film too far uphill, by a mean 1.6 to 1.9 eV a molecule (47% to 57% of the mean size). Their spread doesn't show this error, and how it's shared among the steps is unknown.", "A random 75 early fragments were searched again, about three times as hard and from another seed. In rev-vdW-DF2 that found a state over 0.1 eV lower (3% of a mean formation energy) in 6 of them, by at most 0.8 eV. The larger ones among them had had about 50 to 65 starts on PET-MAD, where later ones have 112."], "first_starts_that_became_something_else_on_PET-MAD": {"Al(C2H5)3* + Cl*": 45, "Al(C2H5)2Cl* + C2H5*": 5}, "formation_energy_eV": {"reaction": "Al(solid) + 6 CH4(g) + HCl(g) → Al(C2H5)3Cl* + 5 H2(g)", "rev-vdW-DF2": 1.71, "r²SCAN+rVV10": 2.12, "optB88-vdW": 1.29, "RPBE": 3.78, "range": "2.49 eV, 112% of their mean size (0.83 eV without RPBE)", "signs": "agree"}, "in_rev-vdW-DF2": {"bonded": "C to 1 Sc; H to 1 Sc; Cl to 1 Al and 1 Sc", "bonds_to_the_slab_Å": {"C2–Sc(s)": [2.75], "H3–Sc(s)": [2.29], "Cl23–Al(s)": [2.53], "Cl23–Sc(s)": [2.64]}, "own_bonds_Å": {"Al1–C2": 2.02, "C2–C5": 1.54, "Al1–C9": 1.98, "C9–C12": 1.54, "Al1–C16": 1.98, "C16–C19": 1.54, "Al1–Cl23": 2.64}, "bader_charge_e": -0.93, "bader_charges_e": {"Al1": 2.24, "C2": -0.66, "C5": 0.03, "C9": -0.65, "C12": 0.03, "C16": -0.66, "C19": 0.04, "Cl23": -0.85}, "work_function_eV": {"clean": 4.43, "with_it": 4.49}, "d_band_centre_of_the_bonded_atoms_when_clean_eV": 1.95, "largest_move_of_a_slab_atom_Å": 0.19, "wavenumbers_cm-1": "29 39 50 56 64 75 79 90 94 110 118 119 125 150 182 196 204 216 255 298 322 475 544 589 597 636 768 831 867 890 901 931 935 973 979 989 1090 1173 1176 1184 1210 1213 1354 1361 1361 1382 1395 1420 1436 1441 1442 1447 1453 1456 2724 2783 2871 2902 2903 2911 2912 2915 2939 2960 2965 2965 2970 2977 2990", "poses_and_their_eV_above_it_on_the_structures_mesh": [["C to 1 Sc; H to 1 Sc; Cl to 1 Al and 1 Sc", 0.0], ["Cl to 1 Al and 1 Sc", 0.02], ["Cl to 1 Al and 1 Sc", 0.05]], "structure_Å": "Al1 0.00 0.00 3.62; C2 -1.16 1.34 2.65; H3 -0.48 1.95 2.01; H4 -1.89 0.77 2.02; C5 -1.93 2.27 3.61; H6 -2.58 1.69 4.28; H7 -1.23 2.84 4.23; H8 -2.57 2.99 3.08; C9 -1.02 -1.10 4.91; H10 -0.40 -1.96 5.24; H11 -1.17 -0.49 5.82; C12 -2.38 -1.60 4.39; H13 -2.94 -2.17 5.14; H14 -3.02 -0.77 4.07; H15 -2.25 -2.26 3.51; C16 1.90 0.52 3.81; H17 2.20 1.10 2.91; H18 1.94 1.26 4.64; C19 2.93 -0.59 4.07; H20 2.67 -1.19 4.96; H21 2.98 -1.30 3.22; H22 3.95 -0.20 4.22; Cl23 0.31 -2.04 1.98; Sc(s) -1.44 1.69 -0.06; Sc(s) 1.42 -3.30 -0.07; Al(s) 0.03 -0.72 -0.15"}, "run_times": ["a search for a fragment's poses with the learned potential PET-MAD (87 atoms): 1,037 s on 16 vCPUs (Intel Xeon).", "relaxations with a learned potential, and not DFT (87 atoms): 24 s on one shared H100.", "rev-vdW-DF2 relaxation of a slab, 6 runs (64 to 87 atoms): 17 to 279 s each on 16 vCPUs (AMD EPYC, Intel Xeon).", "rev-vdW-DF2 single point on a slab, with a search for lower electronic states, 3 runs (64 to 87 atoms): 16 to 521 s each on 16 vCPUs (AMD EPYC, Intel Xeon).", "r²SCAN+rVV10 single point on a slab, with a search for lower electronic states, 2 runs (64 to 87 atoms): 87 to 134 s each on 16 vCPUs (AMD EPYC, Intel Xeon).", "optB88-vdW single point on a slab, with a search for lower electronic states, 2 runs (64 to 87 atoms): 23 to 115 s each on 16 vCPUs (AMD EPYC, Intel Xeon).", "RPBE single point on a slab, with a search for lower electronic states, 2 runs (64 to 87 atoms): 19 to 38 s each on 16 vCPUs (AMD EPYC, Intel Xeon).", "rev-vdW-DF2 force constants of an adsorbate by finite differences in the DFT code, 4 runs (87 atoms): 272 to 1,535 s each on 16 vCPUs (AMD EPYC, Intel Xeon)."]}